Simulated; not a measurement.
{"formula": "Sc4MnAg3", "space_group": "P4/mmm", "property": "relaxed structure and formation energy", "method": {"name": "r²SCAN", "program": "dft", "known_error": "On magnetic metals in our tests, it missed measured formation enthalpies by 0.08 eV per atom and volumes by 2% on average. Its competing phases and elements may have used any of our builds. Put on one zero, their energies agreed within 0.13 meV per atom in nine of ten, but about one magnetic run in fifty ended in another state."}, "notes": ["A learned potential took the relaxation's first steps, and DFT finished it. No distortion of lower symmetry was looked for, except any that an order of spins or orbitals brings, so the crystal may be unstable against one.", "The hull is built from a list of measured and predicted phases of these elements, in the same method. Most of those were relaxed by a learned potential and then loosely by DFT, which in a few left the potential's cell as it was.", "In our tests the cohesive energies of 22 transition metals missed by 0.4 eV per atom on average, and a compound carries its elements' errors in proportion.", "The states at the Fermi level are averaged over about 0.1 eV.", "A label such as Sc1 counts that element's sites, in the structure's order.", "The formation energy is relative to hcp Sc (ferromagnetic in r²SCAN, unlike the real metal; the moments lower that metal by about 40 meV per Sc atom), antiferromagnetic δ-Mn (lower in r²SCAN than its usual form) and fcc Ag.", "Our list of phases has no other structure of this formula, so none was compared.", "r²SCAN can give a metal moments that are too large, or that the real one lacks, and can choose the wrong order."], "values": {"formation_energy_eV_per_atom": -0.207, "energy_above_hull_meV_per_atom": 21, "cohesive_energy_eV_per_atom": 3.7, "band_gap_eV": 0.0, "states_at_fermi_level_per_eV_per_atom": 0.86, "unenhanced_sommerfeld_coefficient_mJ_per_K2_per_mol_of_atoms": 2.02, "density_g_per_cm3": 5.85, "volume_Å3_per_atom": 19.8, "magnetic_order": "antiferromagnetic", "kind_of_order_is_decided_in_this_method": true, "net_moment_μB_per_formula_unit": 0.0, "dimensions_of_bonding": 3, "is_polar": false, "nearest_neighbours_Å": {"Sc–Mn": 2.92, "Sc–Ag": 2.96}, "neighbours": {"Sc1": "4 Mn at 2.92 Å, 4 Ag at 2.96 Å and 6 Sc (1 at 3.28, 4 at 3.41 and 1 at 3.44 Å)", "Sc2": "8 Ag (4 at 2.96 and 4 at 2.97 Å) and 6 Sc (5 at 3.41 and 1 at 3.44 Å)", "Mn": "8 Sc at 2.92 Å, 2 Ag at 3.35 Å and 4 Mn at 3.41 Å", "Ag1": "8 Sc at 2.96 Å and 6 Ag (4 at 3.41 and 2 at 3.44 Å)", "Ag2": "8 Sc (4 at 2.96 and 4 at 2.97 Å), 1 Mn at 3.35 Å and 5 Ag (4 at 3.41 and 1 at 3.44 Å)"}, "lowest_mixture_of_other_formulas": [{"formula": "ScAg", "space_group": "Pm-3m", "share_of_atoms": 0.625, "formation_energy_eV_per_atom": -0.266, "structure_is_from": "the Materials Project"}, {"formula": "Sc2Ag", "space_group": "Fd-3m", "share_of_atoms": 0.188, "formation_energy_eV_per_atom": -0.195, "structure_is_from": "Alexandria"}, {"formula": "ScMn2", "space_group": "Fd-3m", "share_of_atoms": 0.188, "formation_energy_eV_per_atom": -0.138, "structure_is_by_analogy": true}], "energy_above_that_mixture_meV_per_atom": 21}, "structure": {"cell": {"a": 3.415, "c": 13.585}, "sites": [["Sc", "2g", 0, 0, 0.1209], ["Sc", "2g", 0, 0, 0.3744], ["Mn", "1c", 0.5, 0.5, 0], ["Ag", "1d", 0.5, 0.5, 0.5], ["Ag", "2h", 0.5, 0.5, 0.2468]], "relaxed_in": "r²SCAN", "before_relaxation": {"source": "a calculated one from the Alexandria database", "space_group": "P4/mmm", "cell": {"a": 3.349, "c": 13.94}, "sites": [["Sc", "2g", 0, 0, 0.1137], ["Sc", "2g", 0, 0, 0.3725], ["Mn", "1c", 0.5, 0.5, 0], ["Ag", "1d", 0.5, 0.5, 0.5], ["Ag", "2h", 0.5, 0.5, 0.2448]]}}, "run_times": {"relaxation_and_ground_state": ["The learned potential PET-OMat, first guess at the structure, which DFT may not use (8 atoms): 6 s on 4 vCPUs (AMD EPYC).", "r²SCAN single point, 8 runs (spin-polarised): from 12 s (8 atoms, 64 k-points) to 38 s (8 atoms, 576 k-points) on 4 vCPUs (AMD EPYC), summing to 3.5 min.", "r²SCAN single point, 6 runs (spin-polarised): from 16 s (16 atoms, 128 k-points, light settings) to 46 s (32 atoms, 64 k-points, light settings) on 16 vCPUs (AMD EPYC), summing to 3.1 min.", "r²SCAN relaxation, 2 runs (spin-polarised): 14 s (8 atoms, 256 k-points, 6 steps) and 47 s (16 atoms, 288 k-points, 4 steps) on 16 vCPUs (AMD EPYC).", "r²SCAN single point with band energies (16 atoms, 288 k-points, bands at 100 k-points, spin-polarised): 38 s on 16 vCPUs (AMD EPYC).", "Together these used 91 vCPU-minutes."]}}